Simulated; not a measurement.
{"formula": "Pd4Au5In", "space_group": "P-1", "property": "relaxed structure and formation energy", "method": {"name": "r²SCAN", "program": "dft", "known_error": "On alloys and other crystals with few anions or none in our tests, it missed measured formation enthalpies by 0.05 eV per atom and volumes by 1.5% on average. Its competing phases and elements may have used any of our builds. Put on one zero, their energies agreed within 0.13 meV per atom in nine of ten, but about one magnetic run in fifty ended in another state."}, "notes": ["A learned potential took the relaxation's first steps, and DFT finished it. No distortion of lower symmetry was looked for, except any that an order of spins or orbitals brings, so the crystal may be unstable against one.", "The values with spin–orbit coupling rest on a further run, with no atom moved. All the others leave it out.", "The hull is built from a list of measured and predicted phases of these elements, in the same method. Most of those were relaxed by a learned potential and then loosely by DFT, which in a few left the potential's cell as it was.", "In our tests the cohesive energies of 22 transition metals missed by 0.4 eV per atom on average, and a compound carries its elements' errors in proportion.", "The states at the Fermi level are averaged over about 0.1 eV.", "A label such as Pd1 counts that element's sites, in the structure's order.", "The formation energy is relative to fcc Pd (ferromagnetic in r²SCAN, unlike the real metal; the moments lower that metal by about 10 meV per Pd atom), fcc Au and tetragonal In.", "Our list of phases has no other structure of this formula, so none was compared."], "values": {"formation_energy_eV_per_atom": -0.243, "energy_above_hull_meV_per_atom": 15, "cohesive_energy_eV_per_atom": 3.83, "band_gap_eV": 0.0, "states_at_fermi_level_per_eV_per_atom": 0.26, "unenhanced_sommerfeld_coefficient_mJ_per_K2_per_mol_of_atoms": 0.62, "density_g_per_cm3": 15.22, "volume_Å3_per_atom": 16.64, "magnetic_order": "none", "formation_energy_with_spin_orbit_eV_per_atom": -0.247, "band_gap_with_spin_orbit_eV": 0.0, "states_at_fermi_level_with_spin_orbit_per_eV_per_atom": 0.27, "dimensions_of_bonding": 3, "is_polar": false, "nearest_neighbours_Å": {"Pd–In": 2.78, "Pd–Au": 2.79, "Au–Au": 2.82}, "neighbours": {"Pd1": "1 In at 2.78 Å, 8 Au at 2.80 to 2.94 Å and 3 Pd (1 at 2.95, 1 at 2.98 and 1 at 2.99 Å) [cuboctahedron]", "Pd2": "7 Au at 2.79 to 2.94 Å, 2 In at 2.80 and 2.82 Å and 3 Pd (1 at 2.93, 1 at 2.95 and 1 at 2.99 Å) [cuboctahedron]", "Au1": "6 Au (2 at 2.82, 2 at 2.84 and 2 at 2.86 Å), 2 In at 2.86 Å and 4 Pd at 2.94 Å [cuboctahedron]", "Au2": "7 Pd at 2.79 to 2.88 Å, 4 Au (1 at 2.86, 1 at 2.90 and 2 at 2.93 Å) and 1 In at 2.99 Å [cuboctahedron]", "Au3": "6 Pd at 2.80 to 2.86 Å, 5 Au at 2.82 to 3.00 Å and 1 In at 2.98 Å [cuboctahedron]", "In": "6 Pd (2 at 2.78, 2 at 2.80 and 2 at 2.82 Å) and 6 Au (2 at 2.86, 2 at 2.98 and 2 at 2.99 Å) [cuboctahedron]"}, "lowest_mixture_of_other_formulas": [{"formula": "Pd3Au8", "space_group": "C2/m", "share_of_atoms": 0.44, "formation_energy_eV_per_atom": -0.099, "structure_is_from": "Alexandria"}, {"formula": "Pd4Au3In", "space_group": "I4/mmm", "share_of_atoms": 0.32, "formation_energy_eV_per_atom": -0.313, "structure_is_from": "Alexandria"}, {"formula": "Pd2AuIn", "space_group": "P4/mmm", "share_of_atoms": 0.24, "formation_energy_eV_per_atom": -0.478, "structure_is_from": "OQMD"}], "energy_above_that_mixture_meV_per_atom": 15}, "structure": {"cell": {"a": 4.802, "b": 5.715, "c": 6.569, "alpha": 76.12, "beta": 74.31, "gamma": 77.83}, "sites": [["Pd", "2i", 0.1952, 0.7959, 0.6057], ["Pd", "2i", 0.399, 0.6006, 0.197], ["Au", "1a", 0, 0, 0], ["Au", "2i", 0.2047, 0.3019, 0.5933], ["Au", "2i", 0.4018, 0.0969, 0.2054], ["In", "1c", 0, 0.5, 0]], "relaxed_in": "r²SCAN", "before_relaxation": {"source": "a calculated one from the Alexandria database", "space_group": "P-1", "cell": {"a": 4.859, "b": 5.767, "c": 6.625, "alpha": 76.02, "beta": 74.35, "gamma": 77.71}, "sites": [["Pd", "2i", 0.1952, 0.7958, 0.6049], ["Pd", "2i", 0.3994, 0.6003, 0.1969], ["Au", "1a", 0, 0, 0], ["Au", "2i", 0.2048, 0.3016, 0.5932], ["Au", "2i", 0.4022, 0.0966, 0.2053], ["In", "1c", 0, 0.5, 0]]}}, "notes_on_the_results": {"notes": ["The relaxed crystal is itself among the listed phases, one from Alexandria.", "No lower state came from starting with parallel spins."]}, "run_times": {"relaxation_and_ground_state": ["The learned potential PET-MAD, first guess at the structure, which DFT may not use (10 atoms): 12 s on 4 vCPUs (AMD EPYC).", "r²SCAN single point (10 atoms, 60 k-points, spin-polarised): 25 s on 4 vCPUs (AMD EPYC).", "r²SCAN single point, 4 runs (10 atoms): from 7 s (210 k-points, light settings) to 22 s (560 k-points) on 16 vCPUs (AMD EPYC), summing to 58 s.", "r²SCAN relaxation, 2 runs (10 atoms): 23 s (240 k-points, 6 steps) and 39 s (560 k-points, 5 steps) on 16 vCPUs (AMD EPYC).", "r²SCAN single point with band energies (10 atoms, 270 k-points, bands at 664 k-points): 29 s on 16 vCPUs (AMD EPYC).", "r²SCAN single point with density of states (10 atoms, 120 k-points, 960-point k-mesh for the density of states): 21 s on 16 vCPUs (Intel Xeon).", "r²SCAN+SOC single point with density of states (10 atoms, 120 k-points, 960-point k-mesh for the density of states): 1.7 min on 16 vCPUs (AMD EPYC).", "Together these used 75 vCPU-minutes."]}}